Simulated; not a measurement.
{"formula": "Cs3SbSe3", "space_group": "P2_13", "property": "lattice thermal conductivity", "of": {"temperature_K": 300}, "method": {"name": "the phonons' Boltzmann equation with three-phonon, four-phonon and isotope scattering, and wave-like tunnelling between branches, on forces from r²SCAN+rVV10", "program": "The DFT code, phono3py 4.13 and FourPhonon 1.3, with our own scripts for the force constants", "known_error": "In our tests near 300 K, some in PBEsol, crystals that were too anharmonic for this method or had imaginary modes came out at 0.3 to 4 times the measured value."}, "notes": ["An element's sites are numbered in the order in which the structure lists them.", "Wavevectors q are in the reciprocal axes of the conventional cell.", "The values leave out spin–orbit coupling.", "The remaining notes are on the crystal's structure and ground state.", "The gap in r²SCAN+rVV10 is typically 20 to 30% too narrow, by our tests."], "caution": "Some of these results are doubtful; see the notes after them.", "structure": {"cell": {"a": 10.542}, "sites": [["Cs", "4a", 0.0707, 0.0707, 0.0707], ["Cs", "4a", 0.3119, 0.3119, 0.3119], ["Cs", "4a", 0.8187, 0.8187, 0.8187], ["Sb", "4a", 0.5289, 0.5289, 0.5289], ["Se", "12b", 0.0059, 0.2031, 0.3984]], "relaxed_in": "r²SCAN+rVV10", "starting_structure": "a measured one from the Crystallography Open Database"}, "values": {"conductivity_W_per_m_K": null}, "ground_state": {"method": "r²SCAN+rVV10", "program": "dft", "energy_above_hull_meV_per_atom": 0, "magnetic_order": "none"}, "notes_on_the_results": {"notes": ["The conductivity isn't settled, since at 300 K the calculated widths of its phonons are on average 8.4% of their frequencies, and we trust this perturbation theory only up to 8%. The fitted force constants give no imaginary phonon.", "The solution itself came to 0.18 W/(m K), as a mean over directions. That and the figures below may be far off, and count as no values. In our tests, crystals that were too anharmonic mostly came out at 0.4 to 0.9 times their measured conductivities, but CuI at 4 times. The force constants were fitted to the forces in 50 randomly displaced supercells, with Born charges found by perturbation theory with r²SCAN.", "The heat capacity is 0.97 MJ/(m³ K). In displacements as large as classical thermal motion's, the cubic forces are 28% of the harmonic ones. The strongest bonds set that figure, which says little of a loosely held atom. Over all the modes, most of which carry little heat, the phonons' widths are on average 8.4% of their frequencies. Four-phonon collisions make 20% of the scattering of those that carry the heat.", "Half of the heat is carried by phonons below 14 cm⁻¹, and nine tenths below 47, in a spectrum that reaches 220 and whose widest gap runs from 128 to 203. Half is carried by free paths of over 7.2 nm, in modes that hold 0.47% of the heat capacity. Half is carried by phonons that are faster than 1.0 km/s, and half by those that live longer than 4.6 ps. These medians follow whichever modes still carry the heat, so more scattering can raise them.", "By frequency, in steps of 10 cm⁻¹ from zero, the shares of the heat are 34, 44, 8, 3, 2, 3 and 4%, with 3% above 70. By branch, counted from the lowest at each wavevector, the first 6 carry 36, 23, 19, 4, 0 and 0%, and the other 78 together 17%.", "These are the 8 modes with the largest shares of the heat on this mesh of 125 wavevectors, each with its number of equivalent wavevectors, its frequency, speed and lifetime, and their joint share: branch 1 at q = (1/5, 0, 0), ×6, 7 cm⁻¹, 1.0 km/s, 30 ps, 13.3%; branch 2 at q = (1/5, 0, 0), ×6, 7 cm⁻¹, 1.1 km/s, 20 ps, 10.7%; branch 1 at q = (1/5, 1/5, 0), ×12, 10 cm⁻¹, 0.99 km/s, 14 ps, 9.8%; branch 3 at q = (1/5, 1/5, 0), ×12, 18 cm⁻¹, 1.6 km/s, 4.6 ps, 9.1%; branch 3 at q = (1/5, 0, 0), ×6, 14 cm⁻¹, 2.0 km/s, 4.7 ps, 7.9%; branch 2 at q = (1/5, 1/5, 0), ×12, 11 cm⁻¹, 1.1 km/s, 4.5 ps, 4.1%; branch 1 at q = (2/5, 0, 0), ×6, 13 cm⁻¹, 0.86 km/s, 11 ps, 2.5%; branch 1 at q = (2/5, 1/5, 0), ×12, 15 cm⁻¹, 0.82 km/s, 6.5 ps, 2.5%. The modes nearest Γ also stand for the longer waves that the mesh misses, so their shares, and those of the lowest frequencies, depend on the mesh. The four-phonon rates are sampled at random, so the lifetime and share of a mode that is scattered mostly that way can be far off.", "It would be 12% higher without four-phonon scattering, the same with one isotope of each element, and the same by relaxation times. Tunnelling between modes gives 59% of it, or 0.10 W/(m K), which is left out of the shares of the heat above. Our own correction for the longest sound waves, which phono3py's mesh samples poorly, gives 9% of the conductivity. In grains of 100 nm, whose walls scatter every phonon, it is 0.17 W/(m K), or 94% as much. That includes 0.10 W/(m K) of tunnelling, which was calculated again with the walls' scattering added to the modes' widths. Of the heat in those grains, tunnelling aside, half is carried below 14 cm⁻¹ and nine tenths below 51, and the lowest three branches carry 76%. Tunnelling isn't calculated again for the mean values without four-phonon scattering and with one isotope of each element, but is held at 0.10 W/(m K).", "By the fitted force constants, the lowest optical mode at Γ is 22 cm⁻¹, with 37% of its kinetic energy on Se, 33% on Cs (16% on Cs1 and 11% on Cs3) and 30% on Sb; and the lowest mode of the waves that double the cell, at X, is 15 cm⁻¹, moving the atoms mostly across the wavevector, with 48% of its kinetic energy on Cs (19% on Cs3 and 14% on Cs2), 33% on Se and 19% on Sb. Under 40 cm⁻¹ the fit can be off by tens of cm⁻¹, and can hide a weak instability. A mode can be low because its atoms are heavy, so these shares needn't show which atom is held most loosely.", "At 300 K its phonons are strongly damped. Heat then also shifts their frequencies, which is left out, and can change the value by a third or more.", "A separate calculation of its harmonic spectrum, by frozen waves, found no imaginary mode at its own wavevectors."]}, "run_times": {"this_property": ["Drawing of randomly displaced supercells: 3 s on 4 vCPUs (Intel Xeon).", "r²SCAN+rVV10 single point, 54 runs: from 23 s (84 atoms, 4 k-points) to 2.6 min (140 atoms, 4 k-points) on 16 vCPUs, summing to 49 min.", "r²SCAN DFPT permittivity and Born charges with their ground state (28 atoms, 3×3×3 k-mesh, further k-points of its own for the field's response): 37 s on 16 vCPUs (AMD EPYC).", "phono3py and FourPhonon, phonon Boltzmann transport with three-phonon scattering and randomly sampled four-phonon processes, after a fit of force constants to given forces (28 atoms, 125 three-phonon q-points): 2.0 min on 16 vCPUs (AMD EPYC).", "Together these used 14 vCPU-hours."]}}